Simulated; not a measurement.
{"formula": "TaSe5", "space_group": "Cmcm", "property": "one free layer's structure and bands, and the energy to peel it off the crystal", "method": {"name": "r²SCAN+rVV10", "program": "dft", "known_error": "In our tests its exfoliation energies lay within the wide scatter of measurements for three crystals and 35% under the one measurement for a fourth, and of gapless layers only graphene has been compared, whose work function it put 0.3 eV too low."}, "notes": ["The layer's values leave out spin–orbit coupling.", "The shortest contact between the crystal's layers is Se–Se.", "The layer was relaxed with about 14 Å of vacuum between its images, keeping its symmetry, and wasn't tested for distortions or unstable vibrations. Its cell is converged to about 0.3% by its stress, with any steps made between relaxations in fixed cells.", "The space group and the ground state are the bulk crystal's, as are the sizes of the errors in the later notes, though their warnings about the method hold for the layer too."], "structure": {"free_layer": {"layer_group_in_its_standard_setting": "pmmn", "cell": {"a": 3.516, "b": 12.574, "gamma": 90.0}, "columns": ["element", "x", "y", "height_Å"], "atoms": [["Ta", 0.75, 0.25, -0.668], ["Ta", 0.25, 0.75, 0.668], ["Se", 0.25, 0.1572, -2.309], ["Se", 0.25, 0.3428, -2.309], ["Se", 0.75, 0.75, -1.258], ["Se", 0.25, 0.5635, -0.565], ["Se", 0.25, 0.9365, -0.565], ["Se", 0.75, 0.0635, 0.565], ["Se", 0.75, 0.4365, 0.565], ["Se", 0.25, 0.25, 1.258], ["Se", 0.75, 0.6572, 2.309], ["Se", 0.75, 0.8427, 2.309]], "relaxed_in": "r²SCAN+rVV10"}, "bulk_crystal": {"cell": {"a": 3.525, "b": 13.476, "c": 12.545}, "sites": [["Ta", "4c", 0, 0.2001, 0.25], ["Se", "4c", 0, 0.8427, 0.25], ["Se", "8f", 0, 0.2918, 0.063], ["Se", "8f", 0, 0.4215, 0.657]], "relaxed_in": "r²SCAN+rVV10", "starting_structure": "a calculated one from the Alexandria database"}}, "values": {"exfoliation_energy_meV_per_Å2": 17.6, "exfoliation_energy_meV_per_atom": 65, "layer_band_gap_eV": 0.0, "layer_states_at_fermi_level_per_eV_per_atom": 0.21, "layer_work_function_eV": 4.38, "layer_magnetic_order": "none", "layer_thickness_between_outermost_nuclei_Å": 4.62, "layer_strain_when_freed_percent": {"least": -0.3, "greatest": 0.2}, "layer_spacing_in_the_crystal_Å": 6.74, "shortest_contact_between_layers_Å": 3.82}, "ground_state": {"method": "r²SCAN+rVV10", "program": "dft", "energy_above_hull_meV_per_atom": 74, "magnetic_order": "none"}, "run_times": {"this_property": ["r²SCAN+rVV10 single point, 10 runs (12 atoms): from 15 s (80 k-points, cell with vacuum) to 57 s (800 k-points) on 16 vCPUs (AMD EPYC), summing to 5.5 min.", "r²SCAN+rVV10 relaxation in a fixed cell, 4 runs (12 atoms, 80 k-points, cell with vacuum): from 19 s to 34 s (both of those: 6 steps) on 16 vCPUs (AMD EPYC), summing to 1.9 min.", "r²SCAN+rVV10 single point with band energies (12 atoms, 80 k-points, bands at 94 k-points, cell with vacuum): 36 s on 16 vCPUs (AMD EPYC).", "Together these used 2.1 vCPU-hours."]}}